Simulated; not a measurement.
{"formula": "GaAlF6", "space_group": "R-3", "property": "surface energy and band edges", "of": {"face": "(1 1 -2 0)", "termination": "2 F, with F at 0.45 Å beneath it as cut"}, "method": {"name": "r²SCAN on a slab, with HSE06 for the band edges that are marked so", "program": "dft", "known_error": "In our tests on ten faces, ionisation energies were on average 0.4 eV off in HSE06 and 0.8 in r²SCAN, and up to 1.1 and 1.7 too low (MgO), and seven faces' affinities 0.3 and 0.4 eV off on average, and up to 0.9 and 1.2; the surface energy is untested."}, "notes": ["The band edges are the crystal's own, and leave out the face's states in the gap.", "The cut breaks 5.5 Al–F (1.81 Å) and 5.5 Ga–F (1.89 Å) bonds per nm², for the two new faces together.", "The slab is bare and stoichiometric. A learned potential (PET-OMat) chose its cut and starting positions, from which r²SCAN relaxed it, with its middle held. A reconstruction may have been missed.", "The remaining notes are on the crystal's structure and ground state.", "The gap of a halide in r²SCAN is typically 25 to 35% too narrow, by our tests."], "caution": "Some of these results are doubtful; see the notes after them.", "values": {"surface_energy_J_per_m2": 0.98, "ionisation_energy_eV": 12.52, "electron_affinity_eV": 5.11, "ionisation_energy_hse06_eV": 13.74, "electron_affinity_hse06_eV": 4.81, "gap_at_face_eV": 5.36, "filled_surface_states_above_valence_top_eV": 2.05, "tensile_surface_stress_averaged_over_directions_N_per_m": -0.2, "outer_atoms_move_out_from_slab_middle_A": {"F": 0.33}}, "structure": {"cell": {"a": 4.903, "c": 12.792}, "sites": [["Ga", "3a", 0, 0, 0], ["Al", "3b", 0, 0, 0.5], ["F", "18f", 0.0082, 0.3986, 0.2481]], "relaxed_in": "r²SCAN", "starting_structure": "a calculated one from the Alexandria database", "slab": {"atoms": 64, "thickness_A": 19.6, "surface_cell": {"a": 5.12, "b": 7.09, "gamma": 86.6}}}, "ground_state": {"method": "r²SCAN", "program": "dft", "energy_above_hull_meV_per_atom": 4, "magnetic_order": "none"}, "notes_on_the_results": {"notes": ["The gap is wider than any in our tests, so the band edges may be off by more than in those.", "Another cut of this face gives 0.98 J/m²."]}, "run_times": {"this_property": ["The learned potential PET-OMat, first guess at the structure, which DFT may not use (8 atoms): 8 s on 4 vCPUs (AMD EPYC).", "The learned potential PET-OMat, screening and relaxations of candidate slabs, 4 runs (at most 128 atoms): from 39 s (1 face) to 10 min (13 faces) on 16 vCPUs (AMD EPYC), summing to 14 min.", "r²SCAN relaxation in a fixed cell, 8 runs (cell with vacuum): from 14 s (24 atoms, 16 k-points, 6 steps) to 35 s (64 atoms, 12 k-points, 6 steps) on 16 vCPUs (AMD EPYC), summing to 3.1 min.", "r²SCAN single point, 8 runs (cell with vacuum): from 9 s (24 atoms, 20 k-points) to 19 s (64 atoms, 12 k-points) on 16 vCPUs (AMD EPYC), summing to 1.8 min.", "r²SCAN single point, 7 runs: from 6 s (8 atoms, 150 k-points) to 28 s (40 atoms, 6 k-points, cell with vacuum) on 4 vCPUs, summing to 1.7 min.", "r²SCAN single point with band energies, 4 runs (cell with vacuum): from 26 s (40 atoms, 20 k-points, bands at 38 k-points) to 37 s (64 atoms, 12 k-points, bands at 29 k-points) on 16 vCPUs (AMD EPYC), summing to 2.2 min.", "r²SCAN single point with band energies, 2 runs (8 atoms, bands at 1 k-point): 3 s (4×4×4 k-mesh) and 3 s (98 k-points) on 4 vCPUs (AMD EPYC).", "HSE06 single point with band energies (8 atoms, 4×4×4 k-mesh, bands at 1 k-point): 9 s on 16 vCPUs (AMD EPYC).", "HSE06 single point, 4 runs (cell with vacuum): from 21 s (24 atoms, 9 k-points) to 45 s (40 atoms, 6 k-points) on 16 vCPUs (AMD EPYC), summing to 2.2 min.", "Together these used 6.4 vCPU-hours.", "These runs were for 4 cuts of its faces together."]}}